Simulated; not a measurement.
{"formula": "BaLa2PdO5", "space_group": "P4/mbm", "property": "phonon spectrum", "method": {"name": "harmonic phonons by finite displacements in r²SCAN", "program": "The DFT code for the forces and phonopy 4.13 for the interpolation, with our own scripts for the force constants and sums", "known_error": "In our tests of r²SCAN on insulators without moments, the highest optical frequency at Γ, without any longitudinal shift, was typically 1.3% from the measured one (91 crystals) and the entropy at 298 K 1.2% (62), with nine in ten within about 6 and 4%, but one soft polar mode was 30% too low."}, "notes": ["The force constants are from frozen waves at 6 distinct wavevectors, on a superlattice that is at least 11 Å across.", "The LO–TO splitting is from Born charges and ε∞ found by perturbation theory with r²SCAN.", "The sums over the modes are given whether or not the crystal survives to each temperature, and leave out anharmonicity and thermal expansion.", "An instability between the calculated wavevectors could be missed, as could a weak one to a uniform strain.", "The Debye temperature is that of a Debye spectrum with the same mean frequency, and can lie far from the usual one, which rests on the sound waves.", "The dispersion's lines are in the reciprocal axes of the conventional cell, and run from Γ up to the wave that doubles the primitive cell. A point with * is interpolated, which is least sure for the lowest branches, and can make a real mode imaginary. At ζ = 0 the longitudinal modes have their shift for that direction.", "The remaining notes are on the crystal's structure and ground state.", "In our tests on compounds of Rh, Ir, Pd, Pt or Au with oxygen or a halogen, the gap in r²SCAN was typically 30 to 50% narrower than HSE06's, which may itself be too wide."], "values": {"has_imaginary_modes": false, "highest_frequency_cm-1": 663, "optical_frequencies_at_gamma_cm-1": [74, 77, 77, 79, 81, 81, 82, 108, 112, 112, 114, 114, 122, 144, 144, 149, 160, 163, 167, 167, 181, 181, 193, 202, 217, 217, 222, 222, 231, 232, 248, 277, 298, 298, 318, 324, 326, 332, 332, 350, 363, 394, 394, 544, 548, 574, 574, 611, 611, 650, 662], "frequencies_at_zone_boundary_cm-1": {"Z": [53, 53, 67, 67, 67, 73, 73, 74, 90, 96, 113, 114, 114, 122, 122, 134, 146, 146, 150, 155, 155, 165, 168, 168, 180, 182, 202, 208, 208, 231, 244, 263, 272, 275, 275, 301, 301, 310, 311, 311, 330, 350, 376, 385, 395, 395, 548, 548, 592, 618, 618, 625, 651, 658], "X": [56, 56, 59, 59, 80, 80, 90, 90, 92, 92, 111, 111, 114, 114, 127, 127, 140, 140, 148, 148, 151, 151, 169, 169, 190, 190, 198, 198, 218, 218, 224, 224, 276, 276, 297, 297, 322, 322, 324, 324, 341, 341, 373, 373, 400, 400, 545, 545, 574, 574, 630, 630, 660, 660], "M": [63, 63, 65, 65, 89, 89, 92, 92, 92, 92, 103, 103, 105, 105, 119, 119, 130, 130, 139, 139, 164, 164, 174, 174, 184, 184, 185, 185, 185, 185, 255, 255, 283, 283, 317, 317, 320, 320, 322, 322, 323, 323, 354, 354, 435, 435, 546, 546, 574, 574, 611, 611, 663, 663], "R": [63, 63, 67, 67, 73, 73, 88, 88, 103, 103, 114, 114, 120, 120, 129, 129, 139, 139, 155, 155, 170, 170, 173, 173, 194, 194, 202, 202, 211, 211, 251, 251, 255, 255, 301, 301, 316, 316, 326, 326, 351, 351, 353, 353, 383, 383, 549, 549, 605, 605, 633, 633, 633, 633], "A": [66, 66, 71, 71, 73, 73, 82, 82, 111, 111, 115, 115, 117, 117, 152, 152, 152, 152, 156, 156, 172, 172, 183, 183, 190, 190, 196, 196, 206, 206, 218, 218, 280, 280, 308, 308, 313, 313, 322, 322, 333, 333, 349, 349, 387, 387, 549, 549, 616, 616, 623, 623, 630, 630]}, "dispersion_cm-1": {"(ζ, 0, 0)": {"ζ = 0": [0, 0, 0, 74, 77, 78, 79, 81, 82, 84, 108, 112, 113, 113, 122, 129, 144, 149, 160, 161, 163, 167, 167, 181, 187, 193, 202, 217, 217, 222, 231, 232, 248, 276, 277, 298, 318, 324, 325, 326, 332, 350, 363, 378, 394, 416, 544, 548, 574, 574, 611, 650, 658, 662], "ζ = 1/4*": [30, 34, 57, 71, 74, 80, 82, 84, 84, 97, 101, 109, 113, 114, 124, 136, 137, 139, 154, 159, 160, 163, 171, 175, 184, 188, 204, 206, 212, 218, 228, 231, 267, 275, 276, 308, 317, 321, 326, 328, 339, 344, 364, 377, 394, 412, 544, 547, 574, 574, 617, 643, 659, 661], "ζ = 1/2": [56, 56, 59, 59, 80, 80, 90, 90, 92, 92, 111, 111, 114, 114, 127, 127, 140, 140, 148, 148, 151, 151, 169, 169, 190, 190, 198, 198, 218, 218, 224, 224, 276, 276, 297, 297, 322, 322, 324, 324, 341, 341, 373, 373, 400, 400, 545, 545, 574, 574, 630, 630, 660, 660]}, "(ζ, ζ, 0)": {"ζ = 0": [0, 0, 0, 74, 77, 78, 79, 81, 82, 84, 108, 112, 113, 113, 122, 129, 144, 149, 160, 161, 163, 167, 167, 181, 187, 193, 202, 217, 217, 222, 231, 232, 248, 276, 277, 298, 318, 324, 325, 326, 332, 350, 363, 378, 394, 416, 544, 548, 574, 574, 611, 650, 658, 662], "ζ = 1/4*": [41, 43, 68, 71, 72, 77, 84, 84, 95, 101, 103, 105, 111, 115, 118, 136, 137, 139, 144, 155, 159, 164, 165, 172, 182, 182, 190, 198, 205, 219, 223, 246, 270, 285, 296, 311, 313, 321, 323, 325, 339, 341, 349, 372, 407, 424, 544, 547, 574, 574, 612, 634, 661, 663], "ζ = 1/2": [63, 63, 65, 65, 89, 89, 92, 92, 92, 92, 103, 103, 105, 105, 119, 119, 130, 130, 139, 139, 164, 164, 174, 174, 184, 184, 185, 185, 185, 185, 255, 255, 283, 283, 317, 317, 320, 320, 322, 322, 323, 323, 354, 354, 435, 435, 546, 546, 574, 574, 611, 611, 663, 663]}, "(0, 0, ζ)": {"ζ = 0": [0, 0, 0, 74, 77, 77, 79, 81, 81, 108, 112, 112, 113, 113, 113, 122, 144, 144, 149, 160, 163, 167, 167, 181, 181, 200, 202, 217, 217, 222, 222, 231, 232, 277, 282, 298, 298, 318, 324, 332, 332, 350, 363, 364, 394, 394, 544, 574, 574, 611, 611, 650, 660, 662], "ζ = 1/4*": [36, 36, 70, 70, 73, 73, 74, 80, 80, 103, 110, 110, 111, 116, 122, 122, 144, 144, 150, 163, 164, 164, 174, 179, 179, 190, 193, 193, 205, 230, 239, 258, 258, 272, 275, 300, 300, 316, 323, 323, 337, 338, 369, 377, 394, 394, 560, 560, 562, 616, 616, 649, 650, 659], "ζ = 1/2": [53, 53, 67, 67, 67, 73, 73, 74, 90, 96, 113, 114, 114, 122, 122, 134, 146, 146, 150, 155, 155, 165, 168, 168, 180, 182, 202, 208, 208, 231, 244, 263, 272, 275, 275, 301, 301, 310, 311, 311, 330, 350, 376, 385, 395, 395, 548, 548, 592, 618, 618, 625, 651, 658]}}, "density_of_states": {"bin_width_cm-1": 40, "percent_of_modes": [0, 11, 14, 13, 12, 8, 4, 8, 9, 5, 1, 0, 0, 3, 4, 5, 4]}, "mean_frequency_cm-1": 257, "mean_frequency_by_element_cm-1": {"Ba": 82, "La": 141, "Pd": 204, "O": 348}, "debye_temperature_of_the_mean_frequency_K": 492, "widest_gap_cm-1": 109, "branch_groups": [{"branches": 46, "range_cm-1": [0, 435], "kinetic_energy_percent": {"O": 49, "La": 26, "Ba": 13, "Pd": 12}}, {"branches": 8, "range_cm-1": [544, 663], "kinetic_energy_percent": {"O": 93}}], "zero_point_energy_meV_per_atom": 47.7, "vibrational_free_energy_meV_per_atom": {"50 K": 47, "100 K": 44, "200 K": 29, "298 K": 5, "600 K": -108, "1000 K": -315}, "vibrational_entropy_J_per_K_mol_atoms": {"50 K": 2.7, "100 K": 8.7, "200 K": 19.4, "298 K": 27.4, "600 K": 43.4, "1000 K": 55.8}, "isochoric_heat_capacity_J_per_K_mol_atoms": {"50 K": 5.6, "100 K": 12.0, "200 K": 18.6, "298 K": 21.3, "600 K": 23.9, "1000 K": 24.5}, "isochoric_specific_heat_at_298_K_J_per_g_K": 0.319, "mean_on_site_force_constant_N_per_m": {"Ba": 66, "La": 197, "Pd": 373, "O": 141}, "rms_displacement_along_one_axis_at_298_K_Å": {"Ba": 0.102, "La": 0.07, "Pd": 0.065, "O": 0.1}, "rms_displacement_along_one_axis_at_0_K_Å": {"Ba": 0.041, "La": 0.032, "Pd": 0.032, "O": 0.063}, "rms_displacement_by_axis_at_298_K_Å": {"Ba": {"c": 0.101, "perpendicular to c": 0.103}, "La": {"c": 0.075, "perpendicular to c": 0.068}, "Pd": {"c": 0.057, "perpendicular to c": 0.068}, "O": {"c": 0.094, "perpendicular to c": 0.102}}}, "structure": {"cell": {"a": 6.886, "c": 5.939}, "sites": [["Ba", "2a", 0, 0, 0], ["La", "4h", 0.1747, 0.6747, 0.5], ["Pd", "2d", 0, 0.5, 0], ["O", "2b", 0, 0, 0.5], ["O", "8k", 0.3581, 0.8581, 0.2448]], "relaxed_in": "r²SCAN", "starting_structure": "a calculated one from the Open Quantum Materials Database"}, "ground_state": {"method": "r²SCAN", "program": "dft", "energy_above_hull_meV_per_atom": 0, "magnetic_order": "none"}, "notes_on_the_results": {"notes": ["The optical frequencies at Γ are without the shift of the longitudinal modes, which takes none above the highest.", "The zone's boundary is listed only where a wave doubles the cell. The softest mode there has 73% of its kinetic energy on Ba and 21% on La. Ba moves furthest."]}, "run_times": {"this_property": ["r²SCAN single point (18 atoms, 64 k-points): 19 s on 4 vCPUs (AMD EPYC).", "r²SCAN single point, 42 runs: from 12 s (18 atoms, 64 k-points) to 35 s (36 atoms, 32 k-points) on 16 vCPUs (AMD EPYC), summing to 18 min.", "r²SCAN DFPT permittivity and Born charges with their ground state (18 atoms, 48 k-points, further k-points of its own for the field's response): 14 s on 16 vCPUs (AMD EPYC).", "phonopy, phonon spectrum and thermal properties from given force constants (18 atoms): 3 s on 4 vCPUs (AMD EPYC).", "phonopy, phonon density of states from given force constants (18 atoms): 2 s on 4 vCPUs (AMD EPYC).", "phonopy, phonon dispersion from given force constants (18 atoms): 2 s on 4 vCPUs (AMD EPYC).", "Together these used 4.8 vCPU-hours."]}}